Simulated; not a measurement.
{"formula": "HfSnS3", "space_group": "Pnma", "property": "lattice thermal conductivity", "of": {"temperature_K": 300}, "method": {"name": "the phonons' Boltzmann equation with three-phonon, four-phonon and isotope scattering, and wave-like tunnelling between branches, on forces from r²SCAN+rVV10", "program": "The DFT code, phono3py 4.13 and FourPhonon 1.3, with our own scripts for the force constants", "known_error": "In our test of r²SCAN+rVV10 near 300 K on 14 crystals of layers or chains, and none of molecules, it was typically a factor of 1.4 from the measured value, and mostly too high."}, "notes": ["The conductivity is a mean over directions, for the perfect lattice as it is at 0 K, whether or not that survives to this temperature.", "The force constants were fitted to the forces in 70 randomly displaced supercells, with Born charges found by perturbation theory with r²SCAN.", "Across weak bonds the value is the least sure: in three layered crystals, other random supercells moved it by 11 to 24%, and the ratio of the best direction to the worst by up to 37%.", "The strongest bonds set the cubic forces' share, which says little of a loosely held atom.", "The carriers' medians are weighted by the heat that each mode carries, and that of the free path needn't be the product of the other two. These medians follow whichever modes still carry the heat, so more scattering can raise them.", "The carriers' speed along a direction is only its part that way, and the figures that name no direction are of the mean.", "Branches are counted from the lowest at each wavevector.", "The phonons' mesh has 225 wavevectors, and a listed mode's share of the heat is that of all its equivalent wavevectors together. The modes nearest Γ also stand for the longer waves that the mesh misses, so their shares, and those of the lowest frequencies, depend on the mesh. The four-phonon rates are sampled at random, so the lifetime and share of a mode that is scattered mostly that way can be far off.", "Tunnelling between branches is in the conductivity, and is left out of the shares of the heat and of the medians.", "The grains' walls are taken to scatter every phonon. The values by axis within one grain have the bulk crystal's tunnelling.", "Wavevectors q are in the reciprocal axes of the conventional cell.", "The values leave out spin–orbit coupling.", "The remaining notes are on the crystal's structure and ground state.", "The gap in r²SCAN+rVV10 is typically 20 to 30% too narrow, by our tests."], "structure": {"cell": {"a": 9.232, "b": 3.694, "c": 13.888}, "sites": [["Hf", "4c", 0.1604, 0.25, 0.0498], ["Sn", "4c", 0.0439, 0.25, 0.6712], ["S", "4c", 0.0142, 0.25, 0.8933], ["S", "4c", 0.1723, 0.25, 0.4942], ["S", "4c", 0.2691, 0.25, 0.2158]], "relaxed_in": "r²SCAN+rVV10", "starting_structure": "a measured one from the Crystallography Open Database"}, "values": {"conductivity_W_per_m_K": 2.1, "conductivity_by_axis_W_per_m_K": {"a": 0.98, "b": 4.5, "c": 0.73}, "isotopically_pure_conductivity_W_per_m_K": 2.1, "conductivity_in_100_nm_grains_W_per_m_K": 1.5, "conductivity_by_axis_within_one_100_nm_grain_W_per_m_K": {"a": 0.62, "b": 3.5, "c": 0.5}, "frequency_below_which_heat_is_carried_in_100_nm_grains_cm-1": {"50%": 60, "90%": 123}, "percent_of_heat_by_the_lowest_three_branches_in_100_nm_grains": 29, "lattice_thermal_diffusivity_mm2_per_s": 1.3, "isochoric_heat_capacity_MJ_per_m3_K": 1.61, "heat_carriers": {"median_free_path_nm": 21, "median_speed_km_per_s": 1.7, "median_lifetime_ps": 11, "percent_of_heat_capacity_that_carries_half_the_heat": 1.4}, "heat_carriers_along_the_best_direction": {"median_speed_km_per_s": 1.6, "median_lifetime_ps": 7.3, "percent_of_heat_capacity_that_carries_half_the_heat": 1.9}, "heat_carriers_along_the_worst_direction": {"median_speed_km_per_s": 1.1, "median_lifetime_ps": 24, "percent_of_heat_capacity_that_carries_half_the_heat": 0.16}, "frequency_below_which_heat_is_carried_cm-1": {"50%": 39, "90%": 109}, "percent_of_heat_by_frequency_cm-1": {"0 to 20": 21, "20 to 40": 29, "40 to 60": 10, "60 to 80": 16, "80 to 100": 11, "100 to 120": 5, "120 to 140": 4, "over 140": 4}, "percent_of_heat_by_branch": {"1": 16, "2": 15, "3": 10, "4": 3, "5": 10, "6": 2, "7 to 60": 44}, "modes_that_carry_the_most_heat": [{"branch": 3, "at": "q = (0, 1/15, 0)", "equivalent_wavevectors": 2, "frequency_cm-1": 27, "speed_km_per_s": 4.3, "lifetime_ps": 46, "percent_of_heat": 5.1}, {"branch": 5, "at": "q = (0, 1/15, 1/3)", "equivalent_wavevectors": 4, "frequency_cm-1": 32, "speed_km_per_s": 3.5, "lifetime_ps": 19, "percent_of_heat": 3.2}, {"branch": 2, "at": "q = (0, 1/15, 0)", "equivalent_wavevectors": 2, "frequency_cm-1": 14, "speed_km_per_s": 2.3, "lifetime_ps": 89, "percent_of_heat": 2.7}, {"branch": 5, "at": "q = (1/5, 1/15, 1/3)", "equivalent_wavevectors": 8, "frequency_cm-1": 37, "speed_km_per_s": 2.4, "lifetime_ps": 19, "percent_of_heat": 2.5}, {"branch": 1, "at": "q = (0, 1/15, 0)", "equivalent_wavevectors": 2, "frequency_cm-1": 11, "speed_km_per_s": 1.8, "lifetime_ps": 120, "percent_of_heat": 2.3}, {"branch": 3, "at": "q = (1/5, 0, 0)", "equivalent_wavevectors": 2, "frequency_cm-1": 19, "speed_km_per_s": 2.4, "lifetime_ps": 45, "percent_of_heat": 2.0}, {"branch": 2, "at": "q = (1/5, 1/15, 0)", "equivalent_wavevectors": 4, "frequency_cm-1": 17, "speed_km_per_s": 1.7, "lifetime_ps": 56, "percent_of_heat": 1.9}, {"branch": 1, "at": "q = (0, 0, 1/3)", "equivalent_wavevectors": 2, "frequency_cm-1": 13, "speed_km_per_s": 1.6, "lifetime_ps": 80, "percent_of_heat": 1.9}], "heat_capacity_weighted_anharmonic_linewidth_percent_of_frequency": 2.6, "cubic_forces_at_classical_thermal_displacements_percent_of_harmonic": 18, "four_phonon_percent_of_heat_carrying_phonons_scattering": 16, "tunnelling_percent_of_conductivity": 6}, "ground_state": {"method": "r²SCAN+rVV10", "program": "dft", "energy_above_hull_meV_per_atom": 0, "magnetic_order": "none"}, "notes_on_the_results": {"notes": ["The conductivity would be 25% higher without four-phonon scattering, and 3% lower in the relaxation-time approximation.", "Our own correction for the longest sound waves, which phono3py's mesh samples poorly, gives 12% of the conductivity.", "Tunnelling isn't calculated again for the mean values without four-phonon scattering, with one isotope of each element and in grains, but is held at 0.13 W/(m K).", "By the fitted force constants, the lowest optical mode at Γ is 29 cm⁻¹, moving the atoms mostly along b, with 53% of its kinetic energy on Hf, 26% on Sn and 21% on S; and the lowest mode of the waves that double the cell, at q = (0, 0, 1/2), is 20 cm⁻¹, moving the atoms mostly along b, with 48% of its kinetic energy on Hf, 29% on Sn and 23% on S. Under 40 cm⁻¹ the fit can be off by tens of cm⁻¹, and can hide a weak instability.", "A separate calculation of its harmonic spectrum, by frozen waves, found no imaginary mode at its own wavevectors."]}, "run_times": {"this_property": ["Drawing of randomly displaced supercells: 2 s on 4 vCPUs (AMD EPYC).", "r²SCAN+rVV10 single point, 74 runs: from 14 s (60 atoms, 5 k-points) to 2.3 min (60 atoms, 12 k-points) on 16 vCPUs (AMD EPYC), summing to 44 min.", "r²SCAN DFPT permittivity and Born charges with their ground state (20 atoms, 60 k-points, further k-points of its own for the field's response): 2.6 min on 16 vCPUs (AMD EPYC).", "phono3py and FourPhonon, phonon Boltzmann transport with three-phonon scattering and randomly sampled four-phonon processes, after a fit of force constants to given forces (20 atoms, 225 three-phonon q-points): 2.5 min on 16 vCPUs (AMD EPYC).", "Together these used 13 vCPU-hours."]}}